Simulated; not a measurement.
{"material": "amorphous SiO₂/largely crystalline HfO₂ with an oxide layer of 50% Al and 50% Eu", "family": "dipole layers between amorphous silica and largely crystalline hafnia", "design": {"dopant": "Eu", "codopant": "Al", "share": 50}, "added_cations_1e14_per_cm2": {"Al": 3.63, "Eu": 3.63}, "method": "Learned potentials made this structure. NEP89 quenched the two films, and PET-MAD relaxed them, and then, with every mass set to 25 u, melted the middle of the stack at 5000 K, held it at 3200 K for 4.5 ps, cooled it to 1400 K in 9 ps and then to 100 K, and relaxed it. r²SCAN in VASP at 420 eV (PAW, Γ point, dipole correction) then relaxed it for up to 12 steps, towards 0.12 eV/Å. Atoms tagged 0 stayed where the potentials put them, and those tagged 2 moved as one body. A threshold shift is the vacuum step of a blank, which is the same stack with a layer of HfO₂, less this stack's. The learned potential is poor for open 4f shells, so it melted Y in place of Eu, and only the DFT relaxation tells the two apart. There Eu is trivalent, with its 4f electrons held in the core, so their levels are left out of the gap. Our DFT code has no PAW file of Eu, Gd or Yb with 4f in the core, so VASP calculated these cells. The undoped ones are our DFT code's.", "check_against_measurements": "This method missed its check: for six elements, differences between mean shifts were 0.32 V off, where 0.25 was allowed and predicting no change gives 0.44. That supports a large change's direction, and not its size. The other quantities are unchecked. Measured with Al alone, in other stacks: +40 mV for each 10¹⁴/cm² (Suarez-Segovia et al., IEEE Electron Device Letters), and +0.12 V for 0.56 nm of its oxide (Zheng et al., IEEE Transactions on Electron Devices, 2022). No measured shift was compared for Eu.", "limits": "There is no silicon channel, gate metal or fixed charge, and the layer was put at the interface by hand. The potentials have no explicit long-range electrostatics. PET-MAD's energies favour large dipoles more than r²SCAN's do, so it probably exaggerates differences between layers. The slab's free faces can set its gap. The melt's height is fixed by an assumed volume for each oxide, which the added thickness mostly repeats.", "note": "This is one small glass. Its step scatters from glass to glass by 0.6 to 1.2 V, depending on the layer, so only the mean of many is a prediction. A state's shares are of its weight inside VASP's PAW spheres, and another division would give other shares.", "zero_of_the_shifts": "The blank only adds HfO₂ to HfO₂, which should shift nothing, yet its vacuum step lies 0.26 ± 0.05 V from that of the stack with no layer, for an unknown cause. So the zero of these shifts is unsure by about that much, and those from the blank were mostly more negative than the measured ones. This layer's mean shift is negative from the blank and positive from the stack with no layer, so the calculation doesn't show which way it moves a threshold.", "threshold_shift_of_all_cells_V": {"mean": -0.202, "standard_error": 0.072, "cells": 128, "mean_from_the_stack_with_no_layer": 0.062}, "r2SCAN": {"vacuum_step_hafnia_less_silica_eV": -1.446, "slab_gap_eV": 3.899, "highest_filled_state_shares": {"Si": 0.0, "O": 0.95, "Hf": 0.01, "Al": 0.0, "Eu": 0.04}, "lowest_empty_state_shares": {"Si": 0.0, "O": 0.12, "Hf": 0.88, "Al": 0.0, "Eu": 0.0}, "threshold_shift_V": 0.073, "largest_force_left_eV_per_angstrom": 0.111, "dopants": {"Al": {"effective_coordination_number": 3.97, "oxygen_bond_angstrom": 1.765, "share_of_its_oxygens_on_Si": 0.4, "share_of_its_oxygens_on_Hf": 0.67}, "Eu": {"effective_coordination_number": 5.68, "oxygen_bond_angstrom": 2.317, "share_of_its_oxygens_on_Si": 0.67, "share_of_its_oxygens_on_Hf": 0.43}}, "Si_O_Si_bridges": 40, "oxygens_on_one_Si": 16, "O_O_bonds": 0}, "structure_from_the_learned_potentials": {"cell_angstrom": [10.5, 10.5, 29.0], "elements": "Si Si Si O Si O Si O O O O Si Si Si Si O O Si O Si Si O O Si O Si O O Si O O Si O Si O Si Si O Si Si Si O O O O O O O O Si O O O O Si O O O O O O O O O O O O O O O O O O Hf Hf O O O O O O O O O Hf O O O O O O O O Hf O O O Hf O Hf O O Hf O Hf Hf Hf O O O Hf O O Hf Hf O O Hf O O Hf Hf O O O Hf Hf O O Hf Hf O Hf O O O O Hf Hf O O Hf O O Al Eu Eu Eu O O Al O O O O Al O O Al O O O Eu O", "tags": "10111100011101110101110110100110100001000111000001010100100100000101011121111211211122212221211122121122112222222211222211212111121121211212122111111111111111111111", "positions_angstrom": [[4.065, 5.956, 13.48], [4.583, 10.281, 6.324], [4.531, 6.174, 10.674], [3.354, 0.24, 12.617], [8.351, 0.396, 15.667], [8.258, 3.887, 10.275], [7.96, 3.932, 8.71], [3.571, 0.845, 5.566], [2.392, 4.998, 7.828], [10.476, 4.588, 11.642], [5.715, 6.874, 9.843], [8.459, 6.8, 12.247], [2.43, 1.911, 6.083], [4.602, 0.308, 13.663], [4.693, 3.012, 10.735], [3.011, 0.534, 9.964], [4.439, 0.126, 7.927], [9.756, 2.603, 14.051], [9.932, 1.533, 7.582], [8.989, 4.083, 11.683], [7.475, 9.472, 13.184], [4.748, 6.654, 12.19], [4.771, 2.489, 9.105], [2.508, 0.991, 11.428], [4.579, 4.598, 10.519], [3.667, 1.329, 8.728], [3.039, 6.518, 10.042], [2.744, 3.464, 5.655], [8.448, 7.494, 6.881], [2.314, 7.855, 12.775], [0.945, 0.794, 11.619], [3.612, 7.319, 6.611], [8.847, 7.21, 15.732], [7.721, 10.218, 6.142], [0.664, 5.128, 5.962], [2.115, 6.365, 8.66], [6.062, 6.389, 8.35], [8.671, 10.114, 12.367], [2.249, 4.91, 6.203], [8.604, 1.15, 8.436], [9.87, 1.815, 5.978], [3.206, 2.539, 11.486], [10.476, 8.918, 10.423], [8.822, 6.933, 10.646], [9.361, 3.34, 5.641], [0.924, 1.578, 5.514], [7.606, 2.42, 8.251], [9.434, 7.773, 8.159], [8.337, 8.736, 5.84], [9.925, 7.645, 9.661], [4.711, 6.505, 7.489], [5.845, 2.706, 11.784], [7.852, 10.403, 7.755], [7.373, 7.872, 12.808], [9.651, 4.77, 6.385], [9.295, 4.494, 7.957], [0.691, 6.543, 9.477], [6.132, 10.405, 5.797], [3.072, 6.178, 5.555], [5.994, 10.194, 13.077], [4.128, 8.732, 6.025], [7.008, 7.414, 7.575], [8.808, 6.131, 6.05], [6.715, 4.896, 8.339], [2.352, 7.602, 7.621], [9.397, 1.159, 14.727], [8.712, 0.802, 5.399], [3.92, 6.822, 14.836], [2.51, 1.845, 7.71], [9.05, 0.842, 9.921], [9.863, 7.031, 13.053], [8.86, 3.721, 14.794], [8.72, 1.716, 23.528], [3.709, 7.055, 19.486], [7.466, 8.137, 16.938], [4.55, 5.255, 19.995], [3.988, 9.864, 14.897], [8.69, 3.466, 21.573], [7.23, 1.123, 18.884], [2.026, 4.657, 18.886], [1.035, 8.702, 23.601], [0.813, 10.355, 18.435], [0.19, 4.328, 17.118], [10.078, 5.143, 19.949], [4.844, 5.204, 22.057], [8.723, 8.708, 23.537], [8.687, 10.455, 21.581], [0.511, 7.157, 18.042], [5.964, 3.457, 21.761], [3.474, 1.708, 23.54], [8.693, 6.966, 21.572], [4.515, 1.568, 19.965], [0.72, 6.96, 21.772], [3.634, 3.488, 19.421], [0.829, 2.778, 14.014], [8.488, 3.518, 18.089], [3.476, 8.699, 23.528], [7.434, 6.957, 23.154], [1.949, 2.204, 19.295], [10.1, 5.212, 22.059], [6.598, 4.076, 16.031], [6.207, 6.738, 16.429], [7.428, 3.461, 23.154], [3.441, 6.937, 21.58], [9.462, 6.962, 19.448], [5.854, 10.179, 19.032], [10.1, 8.707, 22.07], [3.434, 10.461, 21.583], [3.435, 3.448, 21.574], [3.474, 5.195, 23.534], [10.1, 1.709, 22.066], [1.033, 1.71, 23.596], [1.03, 5.21, 23.592], [7.431, 10.459, 23.162], [2.582, 0.325, 19.579], [7.568, 9.044, 18.932], [0.712, 3.459, 21.775], [2.185, 10.455, 23.171], [6.284, 8.705, 23.585], [0.713, 10.457, 21.788], [6.816, 2.679, 17.595], [1.748, 5.575, 16.916], [6.279, 5.208, 23.583], [4.955, 8.559, 19.92], [8.72, 5.216, 23.524], [0.163, 3.488, 18.978], [4.904, 5.257, 16.24], [7.143, 1.449, 15.994], [2.597, 8.711, 16.749], [2.183, 6.951, 23.164], [2.34, 8.364, 14.601], [1.132, 6.621, 15.271], [4.843, 1.709, 22.063], [9.975, 8.818, 19.98], [6.281, 1.714, 23.586], [9.92, 1.738, 19.849], [3.636, 6.333, 17.615], [4.852, 8.703, 22.061], [9.196, 0.004, 19.101], [5.959, 10.458, 21.777], [5.758, 9.367, 17.136], [2.184, 3.455, 23.162], [5.966, 6.954, 21.763], [8.123, 6.584, 18.151], [4.082, 9.636, 16.653], [6.631, 3.154, 13.808], [2.868, 3.213, 13.979], [1.246, 6.304, 11.828], [2.754, 5.14, 12.956], [2.989, 4.34, 15.92], [9.926, 10.47, 11.137], [7.746, 9.578, 14.849], [5.006, 4.718, 14.091], [7.987, 5.229, 12.456], [4.738, 1.824, 14.226], [1.355, 8.715, 18.024], [0.535, 9.08, 14.758], [3.899, 0.156, 18.078], [10.192, 7.578, 14.722], [8.87, 2.702, 12.599], [2.386, 8.621, 19.477], [4.971, 3.576, 17.891], [8.616, 5.071, 16.433], [8.874, 10.174, 17.031]]}, "structure_after_r2SCAN": {"cell_angstrom": [10.5, 10.5, 29.0], "elements": "Si Si Si O Si O Si O O O O Si Si Si Si O O Si O Si Si O O Si O Si O O Si O O Si O Si O Si Si O Si Si Si O O O O O O O O Si O O O O Si O O O O O O O O O O O O O O O O O O Hf Hf O O O O O O O O O Hf O O O O O O O O Hf O O O Hf O Hf O O Hf O Hf Hf Hf O O O Hf O O Hf Hf O O Hf O O Hf Hf O O O Hf Hf O O Hf Hf O Hf O O O O Hf Hf O O Hf O O Al Eu Eu Eu O O Al O O O O Al O O Al O O O Eu O", "tags": "10111100011101110101110110100110100001000111000001010100100100000101011121111211211122212221211122121122112222222211222211212111121121211212122111111111111111111111", "positions_angstrom": [[4.104, 6.005, 13.472], [4.583, 10.281, 6.324], [4.549, 6.202, 10.664], [3.34, 0.391, 12.656], [8.393, 0.467, 15.602], [8.261, 3.905, 10.274], [7.96, 3.932, 8.71], [3.571, 0.845, 5.566], [2.392, 4.998, 7.828], [10.504, 4.601, 11.634], [5.732, 6.905, 9.835], [8.471, 6.809, 12.259], [2.43, 1.911, 6.083], [4.636, 0.335, 13.643], [4.686, 3.039, 10.71], [3.028, 0.541, 9.979], [4.439, 0.126, 7.927], [9.843, 2.598, 13.983], [9.932, 1.533, 7.582], [9.024, 4.09, 11.661], [7.455, 9.48, 13.141], [4.785, 6.688, 12.175], [4.771, 2.489, 9.105], [2.489, 1.05, 11.411], [4.612, 4.628, 10.495], [3.667, 1.329, 8.728], [3.054, 6.533, 10.028], [2.744, 3.464, 5.655], [8.448, 7.494, 6.881], [2.431, 7.928, 12.78], [0.93, 0.811, 11.587], [3.612, 7.319, 6.611], [8.849, 7.4, 15.706], [7.721, 10.218, 6.142], [0.664, 5.128, 5.962], [2.115, 6.365, 8.66], [6.062, 6.389, 8.35], [8.664, 10.095, 12.325], [2.249, 4.91, 6.203], [8.604, 1.15, 8.436], [9.87, 1.815, 5.978], [3.172, 2.603, 11.415], [10.494, 8.907, 10.43], [8.845, 6.935, 10.662], [9.361, 3.34, 5.641], [0.924, 1.578, 5.514], [7.606, 2.42, 8.251], [9.434, 7.773, 8.159], [8.337, 8.736, 5.84], [9.932, 7.642, 9.654], [4.711, 6.505, 7.489], [5.81, 2.716, 11.784], [7.852, 10.403, 7.755], [7.373, 7.868, 12.818], [9.651, 4.77, 6.385], [9.295, 4.494, 7.957], [0.69, 6.541, 9.458], [6.132, 10.405, 5.797], [3.072, 6.178, 5.555], [5.961, 10.158, 12.982], [4.128, 8.732, 6.025], [7.008, 7.414, 7.575], [8.808, 6.131, 6.05], [6.715, 4.896, 8.339], [2.352, 7.602, 7.621], [9.482, 1.158, 14.659], [8.712, 0.802, 5.399], [3.924, 6.863, 14.831], [2.51, 1.845, 7.71], [9.05, 0.839, 9.918], [9.863, 7.066, 13.08], [8.998, 3.737, 14.749], [8.782, 1.802, 23.419], [3.778, 7.152, 19.41], [7.464, 8.265, 16.932], [4.609, 5.343, 19.907], [4.017, 9.889, 14.868], [8.752, 3.553, 21.465], [7.291, 1.252, 18.791], [2.108, 4.732, 18.845], [1.098, 8.788, 23.493], [0.847, 10.408, 18.362], [0.346, 4.317, 17.065], [10.156, 5.229, 19.864], [4.907, 5.29, 21.949], [8.786, 8.794, 23.429], [8.749, 10.541, 21.473], [0.551, 7.196, 17.971], [6.026, 3.544, 21.653], [3.536, 1.795, 23.431], [8.755, 7.052, 21.463], [4.639, 1.658, 19.873], [0.782, 7.046, 21.664], [3.716, 3.569, 19.334], [0.912, 2.748, 13.926], [8.627, 3.615, 18.065], [3.538, 8.785, 23.419], [7.496, 7.043, 23.045], [2.03, 2.274, 19.233], [10.162, 5.298, 21.95], [6.739, 4.26, 16.024], [6.161, 6.928, 16.428], [7.491, 3.548, 23.045], [3.503, 7.024, 21.471], [9.522, 7.035, 19.379], [5.858, 10.365, 19.002], [10.162, 8.793, 21.962], [3.497, 10.547, 21.474], [3.498, 3.534, 21.465], [3.536, 5.281, 23.425], [10.163, 1.796, 21.957], [1.096, 1.796, 23.487], [1.093, 5.296, 23.483], [7.494, 10.545, 23.053], [2.551, 0.377, 19.509], [7.566, 9.208, 18.918], [0.774, 3.546, 21.667], [2.247, 10.542, 23.062], [6.347, 8.791, 23.477], [0.776, 10.543, 21.679], [6.949, 2.826, 17.535], [1.85, 5.617, 16.874], [6.341, 5.294, 23.474], [4.999, 8.671, 19.825], [8.783, 5.302, 23.416], [0.25, 3.556, 18.937], [4.988, 5.36, 16.219], [7.27, 1.615, 15.922], [2.652, 8.757, 16.727], [2.246, 7.038, 23.056], [2.393, 8.414, 14.605], [1.122, 6.671, 15.264], [4.906, 1.795, 21.955], [10.01, 8.892, 19.886], [6.344, 1.801, 23.478], [9.994, 1.798, 19.776], [3.686, 6.4, 17.568], [4.914, 8.789, 21.952], [9.203, 0.089, 19.036], [6.022, 10.545, 21.668], [5.808, 9.569, 17.103], [2.246, 3.542, 23.054], [6.028, 7.04, 21.654], [8.156, 6.722, 18.111], [4.123, 9.714, 16.629], [6.734, 3.206, 13.806], [2.976, 3.193, 13.961], [1.27, 6.378, 11.823], [2.806, 5.172, 12.95], [3.084, 4.399, 15.906], [9.928, 10.468, 11.121], [7.705, 9.689, 14.796], [5.078, 4.799, 14.098], [8.021, 5.229, 12.46], [4.872, 1.811, 14.267], [1.385, 8.756, 17.975], [0.602, 9.155, 14.716], [3.876, 0.228, 18.044], [10.22, 7.686, 14.713], [8.916, 2.697, 12.557], [2.409, 8.666, 19.43], [5.085, 3.671, 17.836], [8.825, 5.187, 16.361], [8.89, 10.247, 16.974]]}, "run_times": ["melt and quench of 2 cells with the learned potential PET-MAD, 64 runs (164 atoms): 2,429 to 6,359 s each on 4 vCPUs (AMD EPYC, Intel Xeon).", "r²SCAN relaxation in VASP, 128 runs (164 atoms): 1,006 to 4,947 s each on 16 vCPUs (AMD EPYC, Intel Xeon).", "HSE06 single point in VASP, 4 runs (164 atoms): 1,212 to 1,855 s each on 16 vCPUs (AMD EPYC)."]}